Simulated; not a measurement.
{"material": "amorphous SiO₂/largely crystalline HfO₂ with an oxide layer of Ga, at 10.9×10¹⁴ cations/cm²", "family": "thinner and thicker dipole layers between amorphous silica and largely crystalline hafnia", "design": {"dopant": "Ga", "codopant": null, "share": 50, "cations": 12}, "added_cations_1e14_per_cm2": {"Ga": 10.88}, "method": "Learned potentials made this structure. NEP89 quenched the two films, and PET-MAD relaxed them, and then, with every mass set to 25 u, melted the middle of the stack at 5000 K, held it at 3200 K for 4.5 ps, cooled it to 1400 K in 9 ps and then to 100 K, and relaxed it. r²SCAN at 500 eV (PAW, Γ point, dipole correction) then relaxed it for up to 12 steps, towards 0.12 eV/Å. Atoms tagged 0 stayed where the potentials put them, and those tagged 2 moved as one body. The undoped stacks' and crystalline oxides' values were calculated beforehand in the DFT code, with the same PAW files. A threshold shift is the vacuum step of a blank, which is the same stack with a layer of HfO₂, less this stack's. The blank's layer has as many cations as this one. What HSE06 adds to the blank is taken from a blank with eight. No cell was tested for whether bonds still join the silica to the hafnia.", "check_against_measurements": "At this dose the method failed its check. With La, Al and Y, mean shifts from the blank were 0.37 V off, where predicting no shift gives 0.29, though the three came out in the measured order. From the stack with no layer, which wasn't the check's zero, they were 0.20 V off. The measured values were interpolated or scaled from other doses, and the other elements and quantities are unchecked at this one. No measured shift was compared for Ga.", "limits": "There is no silicon channel, gate metal or fixed charge, and the layer was put at the interface by hand. The potentials have no explicit long-range electrostatics. PET-MAD's energies favour large dipoles more than r²SCAN's do, so it probably exaggerates differences between layers. The slab's free faces can set its gap. The melt's height is fixed by an assumed volume for each oxide, which the added thickness mostly repeats.", "note": "This is one small glass. Its step scatters from glass to glass by 0.6 to 1.2 V, depending on the layer, so only the mean of many is a prediction. A state's shares are as the DFT code divides it among the atoms, and another division would give other shares.", "zero_of_the_shifts": "The blank only adds HfO₂ to HfO₂, which should shift nothing, yet its vacuum step lies 0.41 ± 0.05 V from that of the stack with no layer, for an unknown cause. So the zero of these shifts is unsure by about that much, and those from the blank were mostly more negative than the measured ones.", "threshold_shift_of_all_cells_V": {"mean": 0.132, "standard_error": 0.076, "cells": 128, "mean_from_the_stack_with_no_layer": 0.542}, "r2SCAN": {"vacuum_step_hafnia_less_silica_eV": -0.45, "slab_gap_eV": 3.941, "highest_filled_state_shares": {"Si": 0.0, "O": 0.95, "Hf": 0.03, "Ga": 0.02}, "lowest_empty_state_shares": {"Si": 0.33, "O": 0.56, "Hf": 0.01, "Ga": 0.1}, "threshold_shift_V": -1.348, "largest_force_left_eV_per_angstrom": 0.046, "dopants": {"Ga": {"effective_coordination_number": 4.26, "oxygen_bond_angstrom": 1.877, "share_of_its_oxygens_on_Si": 0.39, "share_of_its_oxygens_on_Hf": 0.61}}, "Si_O_Si_bridges": 40, "oxygens_on_one_Si": 16, "O_O_bonds": 0}, "structure_from_the_learned_potentials": {"cell_angstrom": [10.5, 10.5, 30.0], "elements": "Si O Si O O O O Si Si Si O Si Si O O O O O Si O O O Si Si O O Si O O Si Si O Si O O O O O Si O O Si O O O O O Si Si O O O O Si Si O O O O O O Si Si O O O O Si O Si O O O Hf Hf O Hf Hf O Hf Hf O O O O O O O O O Hf Hf Hf O O O O O O O Hf Hf Hf Hf O O O O Hf O O O Hf O O Hf O O O O O Hf O O O O O Hf O O O O Hf O Hf Hf Hf Hf O O O O O Hf Ga O Ga O Ga O O O O O O O O O Ga Ga Ga O Ga O O Ga Ga O Ga Ga Ga O O O", "tags": "111110010000110110011101010101100001001110000101001011000001110010111011222111211211211111222111121211121212111112122212112122121112111112111221111111111111111111111111111111", "positions_angstrom": [[6.45, 6.727, 9.817], [8.433, 7.202, 13.512], [1.624, 4.036, 10.607], [3.875, 8.964, 13.553], [7.096, 0.224, 9.793], [4.228, 0.771, 6.07], [3.615, 0.023, 8.424], [0.293, 6.599, 10.226], [8.544, 1.323, 6.185], [1.654, 8.799, 6.69], [7.317, 7.693, 6.167], [6.32, 3.353, 6.222], [1.008, 1.636, 16.216], [7.309, 3.123, 10.194], [10.498, 6.438, 8.611], [6.695, 5.658, 10.958], [0.425, 5.066, 10.764], [3.289, 8.769, 6.521], [4.272, 9.977, 7.039], [6.896, 8.196, 10.205], [0.127, 0.618, 12.337], [8.973, 4.786, 12.519], [1.027, 1.058, 5.901], [6.181, 3.284, 9.152], [3.034, 5.487, 8.086], [5.815, 1.151, 13.039], [7.544, 6.204, 6.809], [9.488, 7.063, 11.079], [8.376, 9.32, 8.05], [5.069, 10.193, 13.376], [7.159, 1.899, 13.425], [3.107, 3.1, 7.196], [0.102, 6.146, 7.031], [7.594, 2.522, 5.637], [7.888, 10.376, 5.77], [8.336, 1.814, 12.289], [9.104, 5.886, 6.502], [1.35, 9.315, 8.231], [1.509, 1.177, 11.648], [9.597, 0.46, 10.113], [1.59, 7.421, 10.809], [2.081, 4.222, 7.731], [1.308, 1.248, 7.506], [0.946, 4.78, 6.724], [2.177, 1.953, 5.123], [1.526, 2.813, 11.629], [8.712, 1.345, 7.83], [6.817, 9.595, 10.985], [7.343, 9.203, 6.77], [6.665, 4.953, 6.229], [2.613, 0.618, 12.622], [1.139, 9.95, 5.643], [5.451, 9.638, 11.806], [3.896, 5.419, 9.478], [8.544, 0.18, 8.954], [5.803, 9.532, 7.162], [6.145, 2.661, 7.7], [0.892, 7.412, 6.381], [7.179, 6.339, 8.388], [6.718, 3.484, 13.285], [1.511, 3.534, 9.071], [9.157, 0.525, 11.703], [2.012, 0.276, 8.618], [4.918, 3.121, 5.385], [2.991, 4.942, 10.735], [10.025, 1.533, 5.541], [1.762, 0.723, 10.117], [9.39, 6.334, 12.561], [4.886, 4.104, 9.384], [3.613, 2.255, 5.896], [4.814, 6.721, 9.571], [8.145, 9.786, 11.966], [2.053, 9.662, 23.028], [9.059, 7.99, 24.159], [0.32, 5.554, 22.55], [2.153, 4.552, 18.309], [9.045, 2.621, 21.936], [0.309, 0.5, 19.709], [9.069, 4.564, 23.056], [8.704, 3.211, 16.574], [5.684, 8.026, 20.506], [7.31, 6.745, 24.286], [2.144, 9.921, 18.889], [5.098, 4.377, 18.646], [5.557, 1.598, 23.733], [9.115, 1.618, 20.064], [7.28, 1.04, 21.71], [8.577, 8.907, 15.767], [4.039, 6.049, 16.344], [9.307, 10.209, 18.443], [3.8, 0.263, 23.566], [7.301, 0.262, 23.577], [5.557, 7.999, 24.152], [5.234, 7.38, 18.694], [3.827, 3.604, 21.538], [5.698, 1.781, 19.885], [3.155, 6.578, 13.796], [3.812, 9.185, 24.869], [2.053, 1.858, 20.049], [9.06, 1.594, 23.749], [5.57, 2.667, 17.99], [4.68, 7.601, 14.946], [3.834, 5.87, 18.453], [3.82, 5.557, 22.549], [3.716, 6.266, 20.569], [2.059, 1.598, 23.731], [7.298, 6.526, 20.669], [2.048, 7.092, 22.352], [0.462, 5.909, 17.662], [3.877, 1.085, 21.731], [7.334, 3.642, 21.495], [1.385, 5.751, 15.832], [2.049, 2.696, 21.996], [5.57, 4.571, 23.046], [9.594, 6.477, 16.019], [0.299, 0.26, 23.576], [5.55, 7.091, 22.346], [3.809, 6.743, 24.289], [0.73, 8.276, 16.697], [0.305, 9.18, 24.877], [3.962, 3.944, 14.22], [7.472, 0.507, 19.45], [7.299, 9.183, 24.877], [5.463, 9.849, 19.316], [2.069, 4.568, 23.047], [0.31, 6.74, 24.296], [6.637, 10.396, 17.3], [7.325, 5.555, 22.548], [0.3, 3.611, 21.54], [6.276, 7.697, 16.335], [5.956, 6.157, 14.294], [5.558, 9.663, 23.017], [7.754, 6.79, 15.312], [3.697, 8.951, 20.776], [9.077, 7.64, 20.39], [3.816, 0.383, 19.849], [5.606, 2.65, 21.924], [2.056, 7.994, 24.157], [5.409, 2.903, 15.976], [0.311, 6.354, 20.622], [0.382, 1.039, 21.744], [9.062, 7.087, 22.351], [9.053, 9.658, 23.031], [1.992, 7.857, 20.424], [3.864, 2.292, 15.081], [7.544, 4.657, 15.747], [9.514, 8.763, 17.321], [10.125, 2.15, 15.614], [7.494, 4.246, 11.722], [1.261, 8.609, 13.891], [9.851, 4.279, 17.7], [9.454, 7.259, 18.448], [7.579, 9.086, 20.288], [6.094, 9.384, 14.43], [0.244, 9.041, 20.481], [7.663, 1.45, 14.903], [3.875, 8.864, 16.57], [1.569, 0.135, 15.81], [2.196, 9.282, 17.153], [2.398, 10.084, 14.124], [1.92, 7.338, 12.626], [4.054, 0.557, 14.641], [2.255, 2.755, 18.384], [0.824, 1.636, 17.856], [0.391, 6.348, 13.272], [2.925, 5.208, 15.057], [0.477, 7.252, 14.997], [2.092, 7.1, 18.561], [7.307, 10.234, 15.58], [5.513, 8.901, 17.568], [5.848, 4.356, 14.764], [3.782, 1.665, 18.096], [7.573, 2.282, 17.925], [2.252, 2.668, 15.95]]}, "structure_after_r2SCAN": {"cell_angstrom": [10.5, 10.5, 30.0], "elements": "Si O Si O O O O Si Si Si O Si Si O O O O O Si O O O Si Si O O Si O O Si Si O Si O O O O O Si O O Si O O O O O Si Si O O O O Si Si O O O O O O Si Si O O O O Si O Si O O O Hf Hf O Hf Hf O Hf Hf O O O O O O O O O Hf Hf Hf O O O O O O O Hf Hf Hf Hf O O O O Hf O O O Hf O O Hf O O O O O Hf O O O O O Hf O O O O Hf O Hf Hf Hf Hf O O O O O Hf Ga O Ga O Ga O O O O O O O O O Ga Ga Ga O Ga O O Ga Ga O Ga Ga Ga O O O", "tags": "111110010000110110011101010101100001001110000101001011000001110010111011222111211211211111222111121211121212111112122212112122121112111112111221111111111111111111111111111111", "positions_angstrom": [[6.436, 6.761, 9.802], [8.495, 7.296, 13.451], [1.619, 4.063, 10.599], [3.958, 9.027, 13.51], [7.107, 0.261, 9.78], [4.228, 0.771, 6.07], [3.615, 0.023, 8.424], [0.339, 6.644, 10.201], [8.544, 1.323, 6.185], [1.654, 8.799, 6.69], [7.317, 7.693, 6.167], [6.32, 3.353, 6.222], [1.125, 1.712, 16.123], [7.345, 3.187, 10.169], [10.498, 6.438, 8.611], [6.673, 5.714, 10.96], [0.446, 5.115, 10.751], [3.289, 8.769, 6.521], [4.272, 9.977, 7.039], [6.883, 8.234, 10.174], [0.185, 0.566, 12.308], [9.021, 4.881, 12.466], [1.027, 1.058, 5.901], [6.192, 3.298, 9.15], [3.034, 5.487, 8.086], [5.908, 1.22, 13.005], [7.544, 6.204, 6.809], [9.538, 7.148, 11.028], [8.376, 9.32, 8.05], [5.15, 10.267, 13.357], [7.26, 1.955, 13.382], [3.107, 3.1, 7.196], [0.102, 6.146, 7.031], [7.594, 2.522, 5.637], [7.888, 10.376, 5.77], [8.432, 1.828, 12.244], [9.104, 5.886, 6.502], [1.35, 9.315, 8.231], [1.534, 1.212, 11.639], [9.628, 0.43, 10.087], [1.654, 7.453, 10.744], [2.081, 4.222, 7.731], [1.308, 1.248, 7.506], [0.946, 4.78, 6.724], [2.177, 1.953, 5.123], [1.473, 2.842, 11.613], [8.712, 1.345, 7.83], [6.838, 9.628, 10.966], [7.343, 9.203, 6.77], [6.665, 4.953, 6.229], [2.672, 0.735, 12.616], [1.139, 9.95, 5.643], [5.475, 9.734, 11.769], [3.9, 5.432, 9.473], [8.544, 0.18, 8.954], [5.803, 9.532, 7.162], [6.145, 2.661, 7.7], [0.892, 7.412, 6.381], [7.179, 6.339, 8.388], [6.822, 3.535, 13.237], [1.504, 3.545, 9.069], [9.211, 0.51, 11.681], [2.012, 0.276, 8.618], [4.918, 3.121, 5.385], [3.006, 4.939, 10.731], [10.025, 1.533, 5.541], [1.792, 0.744, 10.114], [9.449, 6.425, 12.511], [4.902, 4.126, 9.364], [3.613, 2.255, 5.896], [4.805, 6.745, 9.542], [8.173, 9.792, 11.934], [2.194, 9.662, 22.918], [9.2, 7.991, 24.048], [0.46, 5.554, 22.44], [2.278, 4.582, 18.203], [9.194, 2.634, 21.837], [0.44, 0.532, 19.61], [9.209, 4.565, 22.946], [8.818, 3.275, 16.486], [5.846, 8.043, 20.412], [7.45, 6.746, 24.176], [2.265, 9.971, 18.797], [5.218, 4.406, 18.517], [5.698, 1.598, 23.623], [9.245, 1.652, 19.966], [7.409, 1.045, 21.603], [8.677, 8.965, 15.698], [4.145, 6.078, 16.24], [9.436, 10.261, 18.339], [3.941, 0.263, 23.455], [7.442, 0.262, 23.467], [5.697, 7.999, 24.042], [5.348, 7.416, 18.609], [3.971, 3.618, 21.434], [5.818, 1.811, 19.785], [3.242, 6.631, 13.716], [3.952, 9.185, 24.758], [2.195, 1.89, 19.95], [9.2, 1.595, 23.638], [5.69, 2.688, 17.893], [4.771, 7.648, 14.878], [3.952, 5.9, 18.358], [3.96, 5.557, 22.438], [3.827, 6.266, 20.453], [2.199, 1.599, 23.62], [7.441, 6.544, 20.553], [2.189, 7.092, 22.242], [0.573, 5.943, 17.577], [4.006, 1.101, 21.631], [7.475, 3.649, 21.393], [1.488, 5.793, 15.744], [2.192, 2.706, 21.9], [5.71, 4.571, 22.935], [9.698, 6.532, 15.931], [0.439, 0.261, 23.466], [5.69, 7.091, 22.236], [3.95, 6.744, 24.179], [0.846, 8.331, 16.604], [0.446, 9.181, 24.767], [4.077, 4.006, 14.114], [7.607, 0.544, 19.366], [7.439, 9.184, 24.767], [5.611, 9.873, 19.253], [2.209, 4.569, 22.937], [0.45, 6.74, 24.185], [6.725, 10.464, 17.225], [7.465, 5.555, 22.438], [0.441, 3.63, 21.432], [6.375, 7.748, 16.27], [6.061, 6.225, 14.209], [5.699, 9.664, 22.906], [7.852, 6.855, 15.251], [3.823, 8.975, 20.672], [9.22, 7.668, 20.294], [3.949, 0.402, 19.757], [5.746, 2.657, 21.824], [2.196, 7.994, 24.047], [5.515, 2.96, 15.884], [0.451, 6.373, 20.509], [0.518, 1.062, 21.639], [9.203, 7.088, 22.24], [9.194, 9.658, 22.921], [2.124, 7.869, 20.328], [3.984, 2.359, 14.98], [7.646, 4.725, 15.678], [9.635, 8.809, 17.232], [10.254, 2.241, 15.511], [7.539, 4.329, 11.687], [1.359, 8.668, 13.822], [9.955, 4.329, 17.626], [9.585, 7.303, 18.352], [7.73, 9.109, 20.188], [6.197, 9.446, 14.369], [0.379, 9.067, 20.376], [7.777, 1.506, 14.853], [3.98, 8.907, 16.5], [1.671, 0.201, 15.731], [2.303, 9.335, 17.074], [2.492, 10.138, 14.074], [2.002, 7.393, 12.562], [4.16, 0.615, 14.588], [2.4, 2.785, 18.29], [0.946, 1.695, 17.759], [0.454, 6.43, 13.202], [3.019, 5.244, 14.963], [0.589, 7.306, 14.93], [2.219, 7.144, 18.451], [7.411, 10.288, 15.52], [5.619, 8.952, 17.498], [5.95, 4.431, 14.703], [3.911, 1.68, 17.985], [7.7, 2.337, 17.826], [2.377, 2.731, 15.849]]}, "run_times": ["melt and quench of 2 cells with the learned potential PET-MAD, 64 runs (174 atoms): 2,351 to 6,699 s each on 4 vCPUs (AMD EPYC, Intel Xeon).", "r²SCAN relaxation, 128 runs (174 atoms): 99 to 1,350 s each on 16 vCPUs (AMD EPYC, Intel Xeon).", "HSE06 single point, 4 runs (174 atoms): 418 to 975 s each on 16 vCPUs (AMD EPYC, Intel Xeon)."]}